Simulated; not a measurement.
{"formula": "CeO2", "space_group": "Fm-3m", "property": "the elastic constants, and the bulk, shear and Young's moduli, in a hybrid", "method": {"name": "small strains in a hybrid, starting from the crystal as relaxed in r²SCANh", "program": "dft", "run_in": "r²SCANh", "as_run": ["The DFT code strained the relaxed crystal in r²SCANh. Its stresses are corrected for a coarse k-mesh by runs of r²SCAN."], "in_general": "The crystal is strained slightly along each independent direction, in the hybrid that relaxed it and its own magnetic order. Each cell's atoms are relaxed on a coarse k-mesh, and r²SCAN's change of stress on a fine one corrects for that, except in a magnetic or correlated insulator, or where a strain nearly closes r²SCAN's gap. The moduli are Hill's means at 0 K. The DFT code relaxes the crystal and each strained cell's atoms, and gives the stresses. Our own scripts combine them and fit the constants."}, "notes": ["The DFT code strained the relaxed crystal in r²SCANh. Its stresses are corrected for a coarse k-mesh by runs of r²SCAN."], "structure": {"cell": {"a": 5.416}, "sites": [["Ce", "4a", 0, 0, 0], ["O", "8c", 0.25, 0.25, 0.25]], "relaxed_in": "r²SCANh", "starting_structure": "a measured one from the Crystallography Open Database"}, "values": {"bulk_modulus_in_GPa": 203, "shear_modulus_in_GPa": 82, "Young's_modulus_in_GPa": 216}, "notes_on_the_results": {"notes": ["Elastic constants in GPa (atoms relaxed under strains of about 1%): C₁₁ = 388, C₁₂ = 111, C₄₄ = 56.3.", "A polycrystal, by Hill's mean: bulk modulus 203 GPa, shear modulus 81.5 GPa, Young's modulus 216 GPa, Poisson's ratio 0.32.", "Held at the hybrid's lattice and not its own, and with its atoms relaxed, r²SCAN gives a bulk modulus of 202 GPa and a shear modulus of 81.6 GPa."]}, "run_times": {"this_calculation": ["r²SCAN relaxation in a fixed cell for the elastic constants, 3 runs (3 atoms, 432 k-points): from 3 s (1 step) to 9 s (3 steps) on 4 vCPUs (AMD EPYC), summing to 21 s.", "r²SCANh relaxation in a fixed cell for the elastic constants, 2 runs (3 atoms, 5×5×5 k-mesh, 3 steps): 16 to 27 s each on 16 vCPUs (AMD EPYC).", "r²SCAN single point for the elastic constants, 4 runs (3 atoms): from 2 s (5×5×5 k-mesh) to 4 s (432 k-points) on 4 vCPUs (AMD EPYC), summing to 13 s.", "Together these used 14 vCPU-minutes."]}}